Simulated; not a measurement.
{"formula": "Sc5ZrAl4", "space_group": "P4/mmm", "property": "Bader charges", "method": {"name": "r²SCAN, with Bader's analysis of the density", "program": "our DFT code", "known_error": "In our tests on over 100 crystals, our DFT code's and VASP's mean charges of an element differed by 0.01 e in the median, and by about 0.3 e at most, in perchlorates, where our DFT code's match a calculation with all the electrons."}, "notes": ["Sites are numbered by element in the order of the structure's list, and are given only where an element's atoms differ by 0.05 e or more.", "A Bader charge is not an oxidation state: in a salt it's usually smaller, and in an alloy it also counts how the atoms share the space.", "Our own script averages the atoms' charges, and gives any maximum of the density on a bond between two like atoms of a non-metal or metalloid to those atoms.", "Electrons between the atoms, as in an electride, count as an atom's unless the density has a maximum there."], "caution": "The crystal's structure or ground state is in some doubt; see the notes after the results.", "structure": {"cell": {"a": 3.356, "c": 17.892}, "sites": [["Sc", "1a", 0, 0, 0], ["Sc", "2g", 0, 0, 0.1898], ["Sc", "2g", 0, 0, 0.3825], ["Zr", "1d", 0.5, 0.5, 0.5], ["Al", "2h", 0.5, 0.5, 0.0947], ["Al", "2h", 0.5, 0.5, 0.286]], "relaxed_in": "r²SCAN", "starting_structure": "a calculated one from the Alexandria database"}, "values": {"mean_charges_e": {"Sc": 1.25, "Zr": -0.82, "Al": -1.36}, "charges_of_unlike_sites_e": {"Sc1": 1.28, "Sc2": 1.29, "Sc3": 1.18, "Al1": -1.3, "Al2": -1.42}, "mean_basin_volumes_Å3": {"Sc": 13.0, "Zr": 30.6, "Al": 26.4}}, "ground_state": {"method": "r²SCAN", "program": "our DFT code", "energy_above_hull_meV_per_atom": 49, "magnetic_order": "antiferromagnetic", "kind_of_order_is_decided_in_this_method": false}, "notes_on_the_results": {"notes": ["The remaining notes are on the crystal's structure and ground state.", "The magnetic order is undecided, since the lowest states are too close to rank with confidence. Only some starts reach its moments, and DFT often gives such a metal moments that the real one lacks, so this one's may not be real."]}, "run_times": {"this_property": ["Our DFT code, r²SCAN single point with Bader charges (20 atoms, 256 k-points, spin-polarised): 35 s on 16 vCPUs (AMD EPYC)."]}}